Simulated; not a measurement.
{"material": "amorphous SiO₂/largely crystalline HfO₂ with an oxide layer of Bi, at 3.6×10¹⁴ cations/cm²", "family": "thinner and thicker dipole layers between amorphous silica and largely crystalline hafnia", "design": {"dopant": "Bi", "codopant": null, "share": 50, "cations": 4}, "added_cations_1e14_per_cm2": {"Bi": 3.63}, "method": "Learned potentials made this structure. NEP89 quenched the two films, and PET-MAD relaxed them, and then, with every mass set to 25 u, melted the middle of the stack at 5000 K, held it at 3200 K for 4.5 ps, cooled it to 1400 K in 9 ps and then to 100 K, and relaxed it. r²SCAN at 500 eV (PAW, Γ point, dipole correction) then relaxed it for up to 12 steps, towards 0.12 eV/Å. Atoms tagged 0 stayed where the potentials put them, and those tagged 2 moved as one body. The undoped stacks' and crystalline oxides' values were calculated beforehand in the DFT code, with the same PAW files. A threshold shift is the vacuum step of a blank, which is the same stack with a layer of HfO₂, less this stack's. The blank's layer has as many cations as this one. What HSE06 adds to the blank is taken from a blank with eight. No cell was tested for whether bonds still join the silica to the hafnia.", "check_against_measurements": "At this dose the method failed its check. With La, Al and Y, mean shifts from the blank were 0.165 V off, where predicting no shift gives 0.166, though the three came out in the measured order. From the stack with no layer, which wasn't the check's zero, they were 0.05 V off. The measured values were interpolated or scaled from other doses, and the other elements and quantities are unchecked at this one. No measured shift was compared for Bi.", "limits": "There is no silicon channel, gate metal or fixed charge, and the layer was put at the interface by hand. The potentials have no explicit long-range electrostatics. PET-MAD's energies favour large dipoles more than r²SCAN's do, so it probably exaggerates differences between layers. The slab's free faces can set its gap. The melt's height is fixed by an assumed volume for each oxide, which the added thickness mostly repeats.", "note": "This is one small glass. Its step scatters from glass to glass by 0.6 to 1.2 V, depending on the layer, so only the mean of many is a prediction. A state's shares are as the DFT code divides it among the atoms, and another division would give other shares.", "zero_of_the_shifts": "The blank only adds HfO₂ to HfO₂, which should shift nothing, yet its vacuum step lies 0.21 ± 0.05 V from that of the stack with no layer, for an unknown cause. So the zero of these shifts is unsure by about that much, and those from the blank were mostly more negative than the measured ones.", "threshold_shift_of_all_cells_V": {"mean": -0.483, "standard_error": 0.069, "cells": 128, "mean_from_the_stack_with_no_layer": -0.269}, "r2SCAN": {"vacuum_step_hafnia_less_silica_eV": -1.754, "slab_gap_eV": 3.633, "highest_filled_state_shares": {"Si": 0.03, "O": 0.81, "Hf": 0.01, "Bi": 0.15}, "lowest_empty_state_shares": {"Si": 0.01, "O": 0.41, "Hf": 0.07, "Bi": 0.5}, "threshold_shift_V": 0.593, "largest_force_left_eV_per_angstrom": 0.069, "dopants": {"Bi": {"effective_coordination_number": 3.52, "oxygen_bond_angstrom": 2.174, "share_of_its_oxygens_on_Si": 0.71, "share_of_its_oxygens_on_Hf": 0.5}}, "Si_O_Si_bridges": 41, "oxygens_on_one_Si": 14, "O_O_bonds": 0}, "structure_from_the_learned_potentials": {"cell_angstrom": [10.5, 10.5, 28.0], "elements": "Si Si O O Si O O Si O Si Si Si O O O O Si Si O O O O Si O O O O O Si O Si O O O O O Si O Si O Si O O O O O O O O O Si O Si Si Si Si O Si O O O O O Si Si O O O O O O Si O Hf O Hf O O O O O O O O O Hf O Hf Hf O O O O O O Hf Hf O Hf Hf O O O O O O Hf Hf O Hf Hf Hf O O Hf O Hf O O Hf O Hf O O Hf Hf O Hf O O O O O O Hf O O O O Hf O Hf O O Bi O O O Bi Bi Bi O O O", "tags": "0110000100011010001011010101101001010110101110000001011100011110110101012221211111212112122112121111211222211121222122222222121122211122112211111111111111", "positions_angstrom": [[4.136, 7.156, 6.289], [7.334, 9.257, 12.515], [5.767, 2.216, 12.686], [8.192, 3.64, 8.607], [0.783, 10.255, 5.941], [3.46, 0.611, 8.973], [5.888, 6.121, 8.507], [4.178, 6.032, 11.555], [10.328, 5.417, 7.886], [1.398, 2.364, 6.434], [1.23, 7.497, 5.86], [4.96, 9.046, 14.496], [10.334, 6.74, 11.912], [1.045, 3.868, 6.01], [2.921, 2.763, 10.198], [9.166, 0.664, 8.806], [3.33, 0.616, 7.365], [4.938, 7.411, 8.904], [4.976, 6.149, 12.947], [4.761, 0.127, 6.826], [7.139, 0.18, 11.642], [2.025, 2.233, 17.035], [5.347, 4.935, 7.485], [3.143, 0.532, 11.66], [4.253, 4.158, 8.394], [8.298, 9.32, 13.904], [7.31, 9.97, 7.042], [1.367, 6.53, 9.797], [8.992, 6.867, 10.956], [4.71, 5.647, 6.17], [8.636, 3.739, 10.16], [0.608, 2.029, 7.815], [0.932, 1.259, 5.305], [1.041, 0.856, 10.117], [3.703, 7.352, 7.848], [4.605, 4.608, 10.927], [5.804, 9.42, 7.11], [7.807, 2.743, 11.125], [1.492, 2.217, 15.412], [8.168, 1.87, 6.66], [10.429, 1.642, 9.233], [9.794, 10.191, 6.537], [7.476, 6.918, 14.559], [7.955, 7.999, 11.584], [1.728, 8.528, 11.58], [0.265, 6.257, 5.416], [1.03, 7.616, 7.489], [5.348, 8.243, 6.042], [2.071, 10.156, 6.959], [5.714, 8.797, 8.614], [7.937, 3.423, 7.034], [10.091, 2.99, 10.089], [8.584, 0.428, 7.284], [2.649, 1.16, 10.267], [4.373, 3.41, 9.875], [1.378, 6.99, 11.358], [6.418, 3.913, 6.857], [10.377, 4.962, 6.323], [2.784, 7.264, 5.432], [4.488, 7.212, 10.454], [5.488, 10.34, 15.389], [8.539, 5.278, 10.752], [0.785, 0.754, 15.462], [0.256, 6.779, 8.654], [6.54, 1.758, 11.37], [5.867, 8.943, 13.144], [2.973, 2.084, 6.736], [9.463, 7.383, 9.458], [0.846, 8.879, 5.09], [2.578, 6.074, 11.991], [8.918, 4.305, 6.079], [8.274, 8.221, 15.151], [3.519, 0.33, 22.846], [10.139, 7.328, 21.383], [6.005, 2.079, 21.083], [8.453, 5.542, 18.804], [6.003, 5.578, 21.09], [4.627, 7.258, 19.216], [5.414, 4.099, 15.309], [7.335, 7.348, 18.882], [7.496, 8.651, 16.576], [1.812, 5.671, 17.208], [0.754, 9.076, 21.09], [7.098, 2.131, 17.114], [0.751, 5.579, 21.096], [0.661, 7.392, 17.519], [2.11, 3.839, 19.011], [2.226, 2.079, 22.475], [5.811, 0.423, 17.398], [8.768, 3.827, 22.851], [8.728, 2.084, 20.887], [3.417, 9.227, 14.081], [9.831, 0.295, 19.265], [3.481, 2.085, 20.891], [7.333, 3.841, 18.952], [10.139, 3.828, 21.38], [3.276, 2.115, 18.772], [7.199, 5.515, 17.002], [0.642, 3.889, 17.572], [8.472, 2.045, 18.747], [6.004, 9.077, 21.088], [9.948, 9.171, 17.342], [9.849, 3.904, 19.253], [3.48, 9.076, 20.894], [3.517, 3.828, 22.849], [8.726, 5.577, 20.894], [2.225, 5.577, 22.48], [3.248, 9.077, 18.782], [4.611, 2.086, 17.199], [8.555, 9.047, 18.752], [2.225, 9.077, 22.478], [0.647, 0.294, 17.473], [8.768, 0.331, 22.841], [8.766, 7.328, 22.853], [7.474, 9.076, 22.476], [9.892, 7.294, 19.169], [10.142, 0.328, 21.374], [6.326, 3.827, 22.901], [3.476, 5.577, 20.893], [7.476, 2.079, 22.471], [3.516, 7.327, 22.848], [4.892, 0.329, 21.376], [6.329, 0.33, 22.901], [1.076, 3.826, 22.907], [3.208, 5.628, 18.781], [7.474, 5.577, 22.478], [2.644, 2.281, 14.29], [5.887, 3.828, 17.442], [1.079, 0.329, 22.901], [1.076, 7.33, 22.91], [6.326, 7.329, 22.903], [2.124, 0.381, 18.894], [1.922, 8.999, 17.177], [4.647, 0.461, 19.199], [4.888, 3.828, 21.376], [8.728, 9.074, 20.893], [4.646, 3.83, 19.148], [2.085, 7.359, 19.06], [0.754, 2.08, 21.088], [4.889, 7.326, 21.377], [4.872, 9.089, 17.565], [5.865, 7.315, 17.441], [7.353, 0.176, 18.699], [9.79, 5.49, 17.245], [1.851, 10.063, 12.982], [0.596, 3.566, 15.499], [9.973, 2.082, 17.478], [9.716, 7.418, 15.517], [4.084, 5.755, 14.785], [8.72, 5.412, 15.251], [4.814, 2.076, 14.508], [5.037, 7.635, 15.41], [4.617, 5.649, 17.26], [5.529, 2.226, 10.104]]}, "structure_after_r2SCAN": {"cell_angstrom": [10.5, 10.5, 28.0], "elements": "Si Si O O Si O O Si O Si Si Si O O O O Si Si O O O O Si O O O O O Si O Si O O O O O Si O Si O Si O O O O O O O O O Si O Si Si Si Si O Si O O O O O Si Si O O O O O O Si O Hf O Hf O O O O O O O O O Hf O Hf Hf O O O O O O Hf Hf O Hf Hf O O O O O O Hf Hf O Hf Hf Hf O O Hf O Hf O O Hf O Hf O O Hf Hf O Hf O O O O O O Hf O O O O Hf O Hf O O Bi O O O Bi Bi Bi O O O", "tags": "0110000100011010001011010101101001010110101110000001011100011110110101012221211111212112122112121111211222211121222122222222121122211122112211111111111111", "positions_angstrom": [[4.136, 7.156, 6.289], [7.263, 9.363, 12.292], [5.868, 2.308, 12.688], [8.192, 3.64, 8.607], [0.783, 10.255, 5.941], [3.46, 0.611, 8.973], [5.888, 6.121, 8.507], [4.143, 6.07, 11.51], [10.328, 5.417, 7.886], [1.398, 2.364, 6.434], [1.23, 7.497, 5.86], [4.851, 9.154, 14.185], [10.306, 6.857, 11.877], [1.045, 3.868, 6.01], [2.882, 2.792, 10.15], [9.166, 0.664, 8.806], [3.33, 0.616, 7.365], [4.938, 7.411, 8.904], [4.963, 6.206, 12.87], [4.761, 0.127, 6.826], [7.115, 0.283, 11.443], [1.838, 2.634, 16.529], [5.347, 4.935, 7.485], [3.102, 0.636, 11.674], [4.253, 4.158, 8.394], [8.229, 9.503, 13.652], [7.31, 9.97, 7.042], [1.337, 6.431, 9.79], [8.982, 6.953, 10.885], [4.71, 5.647, 6.17], [8.668, 3.795, 10.135], [0.608, 2.029, 7.815], [0.932, 1.259, 5.305], [1.028, 0.858, 10.115], [3.703, 7.352, 7.848], [4.529, 4.626, 10.922], [5.804, 9.42, 7.11], [7.805, 2.859, 11.114], [1.245, 2.627, 14.924], [8.168, 1.87, 6.66], [10.419, 1.652, 9.225], [9.794, 10.191, 6.537], [7.427, 7.096, 14.176], [7.912, 8.085, 11.415], [1.735, 8.561, 11.354], [0.265, 6.257, 5.416], [1.03, 7.616, 7.489], [5.348, 8.243, 6.042], [2.071, 10.156, 6.959], [5.714, 8.797, 8.614], [7.937, 3.423, 7.034], [10.104, 3.009, 10.081], [8.584, 0.428, 7.284], [2.633, 1.196, 10.237], [4.338, 3.44, 9.861], [1.353, 7.017, 11.298], [6.418, 3.913, 6.857], [10.377, 4.962, 6.323], [2.784, 7.264, 5.432], [4.448, 7.243, 10.428], [5.387, 10.47, 15.031], [8.581, 5.35, 10.684], [0.693, 1.089, 14.959], [0.256, 6.779, 8.654], [6.546, 1.86, 11.319], [5.771, 9.04, 12.844], [2.973, 2.084, 6.736], [9.488, 7.461, 9.406], [0.846, 8.879, 5.09], [2.546, 6.14, 12.0], [8.918, 4.305, 6.079], [8.22, 8.353, 14.839], [3.287, 0.54, 22.39], [9.907, 7.538, 20.926], [5.773, 2.289, 20.626], [8.193, 5.729, 18.371], [5.771, 5.788, 20.633], [4.398, 7.437, 18.782], [5.05, 4.118, 14.952], [7.12, 7.522, 18.505], [7.384, 8.731, 16.243], [1.567, 5.886, 16.768], [0.522, 9.287, 20.634], [6.887, 2.315, 16.706], [0.52, 5.789, 20.639], [0.439, 7.629, 17.019], [1.87, 4.064, 18.613], [1.994, 2.289, 22.018], [5.604, 0.607, 16.997], [8.536, 4.037, 22.394], [8.497, 2.294, 20.43], [3.285, 9.302, 13.843], [9.631, 0.494, 18.8], [3.25, 2.296, 20.434], [7.108, 4.022, 18.537], [9.907, 4.038, 20.923], [3.045, 2.352, 18.315], [6.937, 5.667, 16.576], [0.403, 4.123, 17.17], [8.264, 2.226, 18.302], [5.772, 9.288, 20.631], [9.735, 9.439, 16.832], [9.619, 4.099, 18.814], [3.248, 9.286, 20.437], [3.285, 4.038, 22.392], [8.494, 5.787, 20.438], [1.993, 5.787, 22.023], [3.025, 9.303, 18.324], [4.382, 2.223, 16.755], [8.358, 9.232, 18.286], [1.993, 9.287, 22.021], [0.437, 0.527, 16.953], [8.536, 0.541, 22.384], [8.534, 7.538, 22.396], [7.242, 9.287, 22.019], [9.689, 7.527, 18.68], [9.91, 0.539, 20.917], [6.095, 4.037, 22.444], [3.244, 5.787, 20.436], [7.244, 2.289, 22.014], [3.284, 7.537, 22.391], [4.66, 0.539, 20.92], [6.097, 0.54, 22.444], [0.844, 4.037, 22.45], [2.958, 5.85, 18.351], [7.242, 5.787, 22.021], [2.354, 2.943, 13.814], [5.664, 3.977, 17.016], [0.847, 0.539, 22.444], [0.844, 7.54, 22.454], [6.094, 7.539, 22.446], [1.898, 0.634, 18.361], [1.717, 9.222, 16.693], [4.402, 0.664, 18.773], [4.656, 4.038, 20.919], [8.496, 9.284, 20.436], [4.42, 4.012, 18.7], [1.872, 7.594, 18.591], [0.522, 2.29, 20.631], [4.657, 7.536, 20.92], [4.679, 9.274, 17.182], [5.663, 7.477, 17.05], [7.15, 0.356, 18.274], [9.512, 5.666, 16.814], [1.679, 10.065, 12.776], [0.213, 3.868, 15.082], [9.77, 2.285, 17.028], [9.672, 7.567, 15.145], [3.784, 5.861, 14.543], [8.54, 5.487, 14.836], [4.394, 2.171, 14.127], [4.919, 7.759, 15.09], [4.377, 5.82, 16.84], [5.505, 2.289, 10.087]]}, "run_times": ["melt and quench of 2 cells with the learned potential PET-MAD, 64 runs (154 atoms): 1,754 to 5,091 s each on 4 vCPUs (AMD EPYC, Intel Xeon).", "r²SCAN relaxation, 128 runs (154 atoms): 95 to 1,143 s each on 16 vCPUs (AMD EPYC, Intel Xeon).", "HSE06 single point, 4 runs (154 atoms): 344 to 1,081 s each on 16 vCPUs (AMD EPYC, Intel Xeon)."]}